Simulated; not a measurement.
{"formula": "BaVAs2O8", "space_group": "P2_1/c", "property": "band gap and magnetic moments under pressure", "method": {"name": "r²SCAN+U (U = 1 eV on V), from cells of slightly less and more volume with the shape and atoms relaxed, at 0 K", "program": "dft", "known_error": "In our tests of r²SCAN on nine mostly stiff crystals without moments, the gap's dE/d ln V was on average 1.0 eV from the measured one and its dE/dP 7 meV per GPa, though a soft crystal's error per GPa can be many times that, and those tests say nothing of a magnet's slopes."}, "notes": ["The remaining notes are on the crystal's structure and ground state.", "A real form can lie above another if it is made at high pressure or temperature. DFT can also misrank two forms, as r²SCAN puts rutile above anatase, and hcp Co above bcc.", "r²SCAN+U can choose the wrong magnetic order, or give one to a crystal that really has none.", "A U can give moments to a compound with one d electron that really has none, as it does the metal SrVO₃, and VO₂, whose ions really pair."], "caution": "Some of these results are doubtful; see the notes after them.", "values": {"gap_slope_with_pressure_meV_per_GPa": 8.3, "gap_slope_with_log_volume_eV": -0.38, "least_direct_gap_slope_with_log_volume_eV": -0.39, "log_moment_slope_with_log_volume": 0.03, "hydrostatic_bulk_modulus_GPa": 46.0}, "structure": {"cell": {"a": 7.58, "b": 14.676, "c": 6.781, "beta": 115.24}, "sites": [["Ba", "4e", 0.1794, 0.1222, 0.2132], ["V", "4e", 0.4807, 0.6498, 0.7006], ["As", "4e", 0.1678, 0.6814, 0.8984], ["As", "4e", 0.279, 0.5368, 0.2777], ["O", "4e", 0.0436, 0.1962, 0.8105], ["O", "4e", 0.1138, 0.6093, 0.076], ["O", "4e", 0.1511, 0.5124, 0.4169], ["O", "4e", 0.242, 0.7176, 0.5232], ["O", "4e", 0.3562, 0.6213, 0.8892], ["O", "4e", 0.3445, 0.0442, 0.6467], ["O", "4e", 0.3666, 0.2295, 0.6816], ["O", "4e", 0.4808, 0.5987, 0.43]], "relaxed_in": "r²SCAN+U (U = 1 eV on V)", "starting_structure": "a measured one from the Crystallography Open Database"}, "ground_state": {"method": "r²SCAN+U", "program": "dft", "energy_above_hull_meV_per_atom": 9, "band_gap_eV": 2.51, "magnetic_order": "antiferromagnetic", "kind_of_order_is_decided_in_this_method": false}, "notes_on_the_results": {"notes": ["With 2% less and more volume (steps of 0.02 in ln V), and the shape and atoms relaxed, in the same magnetic order, the pressure changes by +0.98 and −0.86 GPa, which is a bulk modulus of 46.0 GPa. Each 1% of volume changes a by 0.56%, b by 0.30% and c by 0.05%, and the angles too.", "The r²SCAN+U gap changes by +8 meV when squeezed and by −7 meV when stretched, so dE/d ln V is −0.38 eV and dE/dP is 8.3 meV per GPa.", "The gap stays direct, so the least direct gap has nearly the same slope.", "The integral of the spin density's size, which is 0.11 μB per atom, changes by −0.06% when squeezed and by +0.06% when stretched, so d ln m/d ln V is 0.03.", "A slope of under 1 eV in the volume is within the method's error, so even its sign is unsure.", "The remaining notes are on the crystal's structure and ground state.", "The crystal lies 9 meV per atom above another structure of this formula, one from Alexandria in space group C2/m.", "The magnetic order is undecided, since the lowest states are too close to rank with confidence.", "The gap depends on the order: in r²SCAN+U and on the same k-points, another state, with a net moment of 0.5 μB per formula unit, has a gap that is 0.13 eV narrower."]}, "run_times": {"this_property": ["r²SCAN+U relaxation in a fixed cell, 9 runs (48 atoms, 60 k-points, spin-polarised): from 3.2 min (4 steps) to 6.8 min (7 steps) on 16 vCPUs (AMD EPYC), summing to 43 min.", "r²SCAN+U single point with band energies, 3 runs (48 atoms, 60 k-points, bands at 44 k-points, spin-polarised): 2.0 to 2.6 min each on 16 vCPUs (AMD EPYC), summing to 7.0 min.", "Together these used 13 vCPU-hours."]}}